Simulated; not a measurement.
{"material": "amorphous MgO on InAs", "family": "amorphous insulators on silicon, germanium and other cubic channels", "design": {"channel": "InAs", "host": "Mg", "guest": null, "share": 0.5, "nitrogen": 0}, "what": "one periodic stack of amorphous MgO and InAs(001), with two interfaces", "formula": "In48Mg98As40O110", "method": "A stack is periodic, with two abrupt interfaces on InAs(001), and has no native oxide, interlayer, hydrogen or fixed charge. Both of the channel's faces end in In. The insulator has just enough extra anions to take the electrons of the faces' cut bonds. The insulator was melted and quenched between the faces by the learned potential PET-MAD, with every mass set to 25 u, under restraints that keep the channel whole, its back bonds free of anions, the anions apart and the film unpolarised. Then r²SCAN relaxed it for up to about eight steps at one k-point, with the channel's inner planes held, and lined up the two sides by the potentials at their atoms. The insulator's edges are medians over 6 cells of the glass alone, which PET-MAD quenched and r²SCAN relaxed. They are from PBE0 with 1/ε∞ of exact exchange, in one snapshot of PET-MAD's zero-point and 300 K vibrations. The channel's edges are HSE06's at r²SCAN's lattice, with the valence edge raised as spin–orbit coupling raises r²SCAN's. The code is our DFT code, but for the channel's lattice and spin–orbit shift and the glass's ε∞, which are VASP's.", "check_against_measurements": {"summary": "This method failed its check, against internal photoemission from one group on 12 channels and photoemission from seven groups on silicon. Between channels, a change in the insulator's conduction edge over the channel's valence edge was 0.68 eV off (root mean square), where 0.5 was allowed and predicting no change gives 0.70. A change of insulator was 0.69 eV off for electrons, against 0.64, and 0.87 for holes, against 0.92. Without silica, both were about twice as far off as predicting no change. Against internal photoemission, the conduction edges of insulators other than silica lay 0.5 eV too low on silicon, on average, and 0.5 eV too high on germanium. Barriers for holes were 0.7 eV too high on average, and Al₂O₃'s and HfO₂'s on silicon 0.9 to 2.3 eV too high. Nine of the alloy channels weren't compared, SiGe among them. The channel's gap, which the barrier for electrons subtracts, is unchecked, as are the density, the permittivity and the bonds.", "properties": {}}, "caveats": ["The potential feels no long-range field, and it sets where the ions near the interface end up, and so the interface's dipole. Melting eight pairs again in r²SCAN moved their mean barriers by up to 0.7 eV, and the standard errors leave that out.", "A stack has a gap if r²SCAN gives it over 0.3 eV at its one k-point. The others are averaged in, and the mean is unsound if they are the majority.", "By our own rule, a cell is partly crystallised if its cations' strongest Bragg peak is over half a perfect crystal's. Glassy ones have 0.15 to 0.4 of it, and some lie between.", "The hybrid's gaps of these glasses can miss those of real films by about 2 eV either way. Silica's is 9.9 eV against a measured 8.9 (Afanas'ev and Stesmans, 2000)."], "this_stack": {"electron_barrier_ev": 3.014, "hole_barrier_ev": 2.411, "r2scan_gap_at_one_k_point_ev": 1.169}, "mean_of_all_stacks": {"electron_barrier_ev": 2.989, "hole_barrier_ev": 2.435, "percent_with_a_gap": 100.0}, "partly_crystallised": false, "strongest_bragg_peak_of_the_cations": 0.197, "mean_atom_of_the_channel_faces": {"bonds_to_insulator_anions": 2.188, "bonds_to_insulator_cations": 0.75, "bonds_along_the_face": 0.0, "share_with_under_four_bonds": 0.062}, "largest_force_left_ev_angstrom": 0.165, "quench_ps": 13.8, "structure_from_learned_potential": {"lattice_angstrom": [[12.219, 0.0, 0.0], [0.0, 12.219, 0.0], [0.0, 0.0, 34.478]], "sites_fractional": [["In", 0.0327, 0.0571, 0.4394], ["In", 0.2387, 0.2498, 0.4168], ["In", 0.0388, 0.5573, 0.4595], ["In", 0.2467, 0.7887, 0.4441], ["In", 0.5084, 0.0128, 0.4428], ["In", 0.7127, 0.2268, 0.4453], ["In", 0.4947, 0.5117, 0.4335], ["In", 0.7496, 0.7059, 0.4632], ["As", 0.1123, 0.4067, 0.4008], ["As", 0.3884, 0.1242, 0.3927], ["As", 0.1181, 0.8951, 0.398], ["As", 0.367, 0.6488, 0.3965], ["As", 0.6259, 0.3758, 0.3989], ["As", 0.8669, 0.135, 0.3995], ["As", 0.639, 0.8737, 0.4039], ["As", 0.8827, 0.6272, 0.4078], ["In", 0.9982, 0.2581, 0.3552], ["In", 0.2523, 0.9998, 0.3517], ["In", 0.9972, 0.7505, 0.3562], ["In", 0.2539, 0.5103, 0.354], ["In", 0.5087, 0.2578, 0.3512], ["In", 0.7495, 0.9976, 0.3553], ["In", 0.5103, 0.7612, 0.3554], ["In", 0.7592, 0.5042, 0.3568], ["As", 0.125, 0.125, 0.3101], ["As", 0.375, 0.375, 0.3101], ["As", 0.125, 0.625, 0.3101], ["As", 0.375, 0.875, 0.3101], ["As", 0.625, 0.125, 0.3101], ["As", 0.875, 0.375, 0.3101], ["As", 0.625, 0.625, 0.3101], ["As", 0.875, 0.875, 0.3101], ["In", 0.0, 0.0, 0.2658], ["In", 0.25, 0.25, 0.2658], ["In", 0.0, 0.5, 0.2658], ["In", 0.25, 0.75, 0.2658], ["In", 0.5, 0.0, 0.2658], ["In", 0.75, 0.25, 0.2658], ["In", 0.5, 0.5, 0.2658], ["In", 0.75, 0.75, 0.2658], ["As", 0.125, 0.375, 0.2215], ["As", 0.375, 0.125, 0.2215], ["As", 0.125, 0.875, 0.2215], ["As", 0.375, 0.625, 0.2215], ["As", 0.625, 0.375, 0.2215], ["As", 0.875, 0.125, 0.2215], ["As", 0.625, 0.875, 0.2215], ["As", 0.875, 0.625, 0.2215], ["In", 0.0, 0.25, 0.1772], ["In", 0.25, 0.0, 0.1772], ["In", 0.0, 0.75, 0.1772], ["In", 0.25, 0.5, 0.1772], ["In", 0.5, 0.25, 0.1772], ["In", 0.75, 0.0, 0.1772], ["In", 0.5, 0.75, 0.1772], ["In", 0.75, 0.5, 0.1772], ["As", 0.125, 0.125, 0.1329], ["As", 0.375, 0.375, 0.1329], ["As", 0.125, 0.625, 0.1329], ["As", 0.375, 0.875, 0.1329], ["As", 0.625, 0.125, 0.1329], ["As", 0.875, 0.375, 0.1329], ["As", 0.625, 0.625, 0.1329], ["As", 0.875, 0.875, 0.1329], ["In", 0.9968, 0.9997, 0.0864], ["In", 0.2549, 0.242, 0.0904], ["In", 0.0021, 0.4987, 0.0885], ["In", 0.2436, 0.7535, 0.0885], ["In", 0.5041, 0.9987, 0.092], ["In", 0.7535, 0.2464, 0.088], ["In", 0.5067, 0.4948, 0.0909], ["In", 0.7618, 0.743, 0.0879], ["As", 0.118, 0.3568, 0.0471], ["As", 0.3954, 0.1326, 0.0485], ["As", 0.1184, 0.8741, 0.0402], ["As", 0.3785, 0.6193, 0.0486], ["As", 0.6368, 0.3818, 0.045], ["As", 0.8657, 0.1205, 0.0374], ["As", 0.6437, 0.89, 0.0483], ["As", 0.8889, 0.6233, 0.0394], ["In", 0.9827, 0.2594, 0.9963], ["In", 0.2859, 0.9862, 0.011], ["In", 0.0058, 0.7421, 0.9871], ["In", 0.2678, 0.4671, 0.0115], ["In", 0.516, 0.2641, 0.9991], ["In", 0.7076, 0.0328, 0.9918], ["In", 0.5021, 0.7671, 0.0161], ["In", 0.7704, 0.4855, 0.9968], ["O", 0.4088, 0.0324, 0.7222], ["Mg", 0.5267, 0.1532, 0.6175], ["Mg", 0.8618, 0.0401, 0.8976], ["Mg", 0.249, 0.7475, 0.7163], ["Mg", 0.0399, 0.7003, 0.6571], ["Mg", 0.6346, 0.4398, 0.9078], ["Mg", 0.0636, 0.892, 0.7631], ["O", 0.1521, 0.6226, 0.6937], ["Mg", 0.8444, 0.13, 0.6026], ["Mg", 0.5667, 0.5172, 0.7453], ["Mg", 0.2458, 0.8295, 0.811], ["O", 0.612, 0.3157, 0.54], ["Mg", 0.5889, 0.4422, 0.6585], ["Mg", 0.736, 0.8089, 0.9422], ["Mg", 0.8777, 0.3563, 0.915], ["Mg", 0.4185, 0.3959, 0.9302], ["Mg", 0.7753, 0.6585, 0.6843], ["Mg", 0.0511, 0.7581, 0.5126], ["Mg", 0.1266, 0.9592, 0.6807], ["O", 0.3554, 0.7472, 0.8459], ["O", 0.8737, 0.3687, 0.9715], ["Mg", 0.4726, 0.3437, 0.5163], ["O", 0.0354, 0.3517, 0.6824], ["Mg", 0.2527, 0.3936, 0.5625], ["O", 0.3795, 0.5082, 0.8348], ["Mg", 0.1064, 0.3603, 0.6302], ["Mg", 0.9567, 0.4907, 0.8552], ["Mg", 0.8937, 0.6814, 0.7562], ["O", 0.1157, 0.3206, 0.5426], ["O", 0.6081, 0.8714, 0.7456], ["Mg", 0.7146, 0.0461, 0.8259], ["O", 0.4421, 0.4147, 0.7644], ["Mg", 0.9088, 0.8501, 0.8141], ["O", 0.087, 0.5209, 0.8148], ["Mg", 0.9587, 0.3598, 0.5609], ["O", 0.157, 0.1647, 0.4593], ["Mg", 0.8001, 0.1399, 0.693], ["Mg", 0.5105, 0.4298, 0.8161], ["O", 0.9482, 0.0676, 0.7032], ["O", 0.8269, 0.9335, 0.854], ["Mg", 0.6173, 0.972, 0.8933], ["O", 0.8669, 0.2134, 0.6493], ["O", 0.8033, 0.2794, 0.4916], ["O", 0.8092, 0.1522, 0.7952], ["O", 0.017, 0.8576, 0.6541], ["Mg", 0.8845, 0.9305, 0.6753], ["Mg", 0.2767, 0.0062, 0.7595], ["Mg", 0.5855, 0.6465, 0.9284], ["O", 0.4573, 0.9412, 0.8988], ["O", 0.019, 0.4652, 0.5997], ["O", 0.6367, 0.7307, 0.661], ["Mg", 0.6699, 0.7216, 0.602], ["Mg", 0.3301, 0.1648, 0.711], ["Mg", 0.2453, 0.2446, 0.9578], ["O", 0.6928, 0.7277, 0.8944], ["Mg", 0.1145, 0.972, 0.5258], ["Mg", 0.3612, 0.0623, 0.9093], ["O", 0.0136, 0.979, 0.9063], ["O", 0.8403, 0.7855, 0.7132], ["O", 0.495, 0.5282, 0.9099], ["O", 0.1863, 0.8473, 0.5002], ["Mg", 0.1053, 0.0052, 0.8548], ["Mg", 0.6315, 0.1483, 0.537], ["O", 0.1937, 0.5574, 0.9694], ["Mg", 0.1542, 0.2867, 0.7209], ["Mg", 0.515, 0.0122, 0.7662], ["O", 0.577, 0.7767, 0.9609], ["O", 0.6078, 0.915, 0.8383], ["Mg", 0.8848, 0.9223, 0.5178], ["Mg", 0.3893, 0.9394, 0.6766], ["O", 0.5289, 0.9768, 0.6453], ["Mg", 0.7988, 0.449, 0.7525], ["O", 0.5901, 0.1346, 0.475], ["Mg", 0.8183, 0.6235, 0.9056], ["Mg", 0.4548, 0.8759, 0.8436], ["Mg", 0.941, 0.1134, 0.7603], ["O", 0.4182, 0.4579, 0.4833], ["Mg", 0.372, 0.3187, 0.6384], ["Mg", 0.2211, 0.4662, 0.8422], ["O", 0.1358, 0.6835, 0.6107], ["Mg", 0.2249, 0.7429, 0.8919], ["O", 0.3605, 0.341, 0.9837], ["Mg", 0.2036, 0.2232, 0.5092], ["Mg", 0.2387, 0.5764, 0.6362], ["O", 0.4172, 0.6945, 0.5102], ["O", 0.204, 0.432, 0.7479], ["O", 0.9441, 0.655, 0.8705], ["O", 0.2601, 0.6951, 0.7714], ["Mg", 0.3091, 0.3333, 0.7789], ["O", 0.6814, 0.1491, 0.5987], ["O", 0.2652, 0.3525, 0.9136], ["Mg", 0.5057, 0.7664, 0.4676], ["O", 0.7782, 0.2927, 0.7223], ["O", 0.4008, 0.8895, 0.4669], ["O", 0.3603, 0.8427, 0.9897], ["O", 0.0432, 0.2448, 0.7635], ["Mg", 0.0203, 0.3989, 0.7813], ["Mg", 0.143, 0.5817, 0.7626], ["Mg", 0.0248, 0.5083, 0.6968], ["O", 0.0204, 0.7467, 0.7858], ["O", 0.7396, 0.9679, 0.9363], ["O", 0.6347, 0.8713, 0.5853], ["O", 0.9293, 0.1964, 0.5619], ["Mg", 0.7387, 0.4038, 0.8351], ["O", 0.5655, 0.3339, 0.9439], ["Mg", 0.1503, 0.1847, 0.8015], ["Mg", 0.003, 0.8116, 0.9035], ["Mg", 0.0825, 0.1788, 0.5694], ["O", 0.8869, 0.7547, 0.944], ["O", 0.3541, 0.7138, 0.9245], ["O", 0.5615, 0.6299, 0.5756], ["O", 0.6643, 0.4128, 0.784], ["O", 0.5889, 0.635, 0.4556], ["O", 0.7353, 0.992, 0.6931], ["O", 0.1247, 0.773, 0.9434], ["O", 0.5968, 0.3529, 0.8565], ["Mg", 0.4787, 0.6749, 0.6675], ["O", 0.1231, 0.8189, 0.8575], ["O", 0.8835, 0.2081, 0.8926], ["Mg", 0.2303, 0.106, 0.6355], ["O", 0.0088, 0.8736, 0.5522], ["O", 0.5785, 0.1222, 0.9704], ["O", 0.0858, 0.2054, 0.9509], ["Mg", 0.2544, 0.8019, 0.6141], ["O", 0.6356, 0.7967, 0.5003], ["O", 0.3408, 0.2767, 0.5345], ["Mg", 0.7201, 0.8055, 0.8463], ["Mg", 0.9021, 0.2234, 0.8335], ["O", 0.4043, 0.7893, 0.7006], ["O", 0.3937, 0.9124, 0.7904], ["Mg", 0.8636, 0.5284, 0.6134], ["Mg", 0.0188, 0.1805, 0.6699], ["O", 0.201, 0.0924, 0.5458], ["Mg", 0.6824, 0.333, 0.5958], ["Mg", 0.4582, 0.8014, 0.7532], ["O", 0.1632, 0.9762, 0.8005], ["Mg", 0.5904, 0.6391, 0.5205], ["Mg", 0.8575, 0.645, 0.5367], ["O", 0.5011, 0.0584, 0.5585], ["Mg", 0.4833, 0.9225, 0.5919], ["O", 0.0428, 0.1538, 0.8415], ["O", 0.6588, 0.1169, 0.8764], ["O", 0.9844, 0.0359, 0.4961], ["Mg", 0.6874, 0.9874, 0.6195], ["O", 0.7838, 0.7599, 0.7955], ["O", 0.1765, 0.1231, 0.69], ["O", 0.7623, 0.0303, 0.5261], ["O", 0.889, 0.3823, 0.8161], ["O", 0.5852, 0.1365, 0.793], ["Mg", 0.7806, 0.9062, 0.7444], ["Mg", 0.3814, 0.6364, 0.8024], ["Mg", 0.6641, 0.7172, 0.7626], ["Mg", 0.2929, 0.2424, 0.8726], ["O", 0.7085, 0.5572, 0.9479], ["Mg", 0.6946, 0.2444, 0.7697], ["O", 0.0118, 0.5982, 0.5211], ["O", 0.1838, 0.8911, 0.7268], ["O", 0.1849, 0.6381, 0.4685], ["Mg", 0.0493, 0.2348, 0.8923], ["O", 0.4889, 0.5232, 0.6921], ["O", 0.8458, 0.9715, 0.619], ["Mg", 0.3578, 0.4465, 0.7168], ["O", 0.2545, 0.4187, 0.6203], ["O", 0.8118, 0.4186, 0.5698], ["Mg", 0.1301, 0.0539, 0.9337], ["Mg", 0.7392, 0.4086, 0.5202], ["O", 0.7406, 0.5717, 0.508], ["O", 0.883, 0.7724, 0.4974], ["Mg", 0.3764, 0.6036, 0.8821], ["Mg", 0.6517, 0.9189, 0.5334], ["O", 0.9192, 0.5924, 0.6655], ["O", 0.2629, 0.5507, 0.5522], ["O", 0.7216, 0.5861, 0.734], ["O", 0.5176, 0.6592, 0.7732], ["Mg", 0.9358, 0.8449, 0.6015], ["Mg", 0.3132, 0.5751, 0.4994], ["Mg", 0.3561, 0.133, 0.5606], ["Mg", 0.5838, 0.1947, 0.9187], ["O", 0.365, 0.1671, 0.6169], ["Mg", 0.3404, 0.8379, 0.5188], ["O", 0.2051, 0.585, 0.8808], ["O", 0.9527, 0.5196, 0.7477], ["O", 0.5354, 0.3192, 0.6295], ["Mg", 0.8458, 0.3521, 0.6732], ["O", 0.2755, 0.077, 0.9595], ["Mg", 0.8715, 0.1479, 0.5134], ["O", 0.4392, 0.1899, 0.8874], ["O", 0.2346, 0.3105, 0.8277], ["O", 0.2176, 0.0989, 0.886], ["O", 0.7414, 0.4458, 0.6451], ["O", 0.2715, 0.1809, 0.7631], ["Mg", 0.5525, 0.1988, 0.8449], ["Mg", 0.1054, 0.5747, 0.569], ["O", 0.3212, 0.3105, 0.692], ["Mg", 0.4386, 0.8366, 0.939], ["O", 0.7922, 0.4656, 0.8844], ["O", 0.9179, 0.955, 0.7718], ["Mg", 0.2569, 0.7072, 0.9684], ["Mg", 0.0683, 0.6738, 0.8359], ["Mg", 0.405, 0.6645, 0.5731], ["O", 0.3616, 0.8349, 0.5734], ["O", 0.1067, 0.1996, 0.6221], ["O", 0.8358, 0.691, 0.5914], ["Mg", 0.1538, 0.4802, 0.9204], ["O", 0.2549, 0.9434, 0.644], ["O", 0.0273, 0.3996, 0.8962], ["O", 0.3595, 0.6743, 0.6298], ["Mg", 0.616, 0.8816, 0.6866]]}, "structure_after_r2scan": {"lattice_angstrom": [[12.219, 0.0, 0.0], [0.0, 12.219, 0.0], [0.0, 0.0, 34.478]], "sites_fractional": [["In", 0.0262, 0.0518, 0.4389], ["In", 0.2368, 0.2485, 0.4178], ["In", 0.0324, 0.5526, 0.4588], ["In", 0.2397, 0.782, 0.4439], ["In", 0.5007, 0.0111, 0.4431], ["In", 0.7056, 0.2245, 0.4447], ["In", 0.4898, 0.51, 0.4316], ["In", 0.7401, 0.7055, 0.4622], ["As", 0.1081, 0.4026, 0.4003], ["As", 0.3843, 0.1233, 0.3923], ["As", 0.1137, 0.8914, 0.3976], ["As", 0.3627, 0.6484, 0.3949], ["As", 0.624, 0.3752, 0.3981], ["As", 0.8626, 0.1345, 0.3992], ["As", 0.6362, 0.876, 0.4038], ["As", 0.8789, 0.6263, 0.4073], ["In", 0.9955, 0.2547, 0.3553], ["In", 0.2492, 0.997, 0.3522], ["In", 0.9947, 0.7476, 0.3564], ["In", 0.2506, 0.5067, 0.3543], ["In", 0.5066, 0.2559, 0.3515], ["In", 0.7483, 0.9974, 0.3553], ["In", 0.5098, 0.7608, 0.3556], ["In", 0.7588, 0.5037, 0.3571], ["As", 0.125, 0.125, 0.3101], ["As", 0.375, 0.375, 0.3101], ["As", 0.125, 0.625, 0.3101], ["As", 0.375, 0.875, 0.3101], ["As", 0.625, 0.125, 0.3101], ["As", 0.875, 0.375, 0.3101], ["As", 0.625, 0.625, 0.3101], ["As", 0.875, 0.875, 0.3101], ["In", 0.0, 0.0, 0.2658], ["In", 0.25, 0.25, 0.2658], ["In", 0.0, 0.5, 0.2658], ["In", 0.25, 0.75, 0.2658], ["In", 0.5, 0.0, 0.2658], ["In", 0.75, 0.25, 0.2658], ["In", 0.5, 0.5, 0.2658], ["In", 0.75, 0.75, 0.2658], ["As", 0.125, 0.375, 0.2215], ["As", 0.375, 0.125, 0.2215], ["As", 0.125, 0.875, 0.2215], ["As", 0.375, 0.625, 0.2215], ["As", 0.625, 0.375, 0.2215], ["As", 0.875, 0.125, 0.2215], ["As", 0.625, 0.875, 0.2215], ["As", 0.875, 0.625, 0.2215], ["In", 0.0, 0.25, 0.1772], ["In", 0.25, 0.0, 0.1772], ["In", 0.0, 0.75, 0.1772], ["In", 0.25, 0.5, 0.1772], ["In", 0.5, 0.25, 0.1772], ["In", 0.75, 0.0, 0.1772], ["In", 0.5, 0.75, 0.1772], ["In", 0.75, 0.5, 0.1772], ["As", 0.125, 0.125, 0.1329], ["As", 0.375, 0.375, 0.1329], ["As", 0.125, 0.625, 0.1329], ["As", 0.375, 0.875, 0.1329], ["As", 0.625, 0.125, 0.1329], ["As", 0.875, 0.375, 0.1329], ["As", 0.625, 0.625, 0.1329], ["As", 0.875, 0.875, 0.1329], ["In", 0.9989, 0.9969, 0.086], ["In", 0.2568, 0.2392, 0.0901], ["In", 0.0034, 0.4969, 0.0879], ["In", 0.2453, 0.7507, 0.0878], ["In", 0.5061, 0.9964, 0.0915], ["In", 0.7561, 0.2431, 0.0875], ["In", 0.509, 0.4919, 0.0907], ["In", 0.7637, 0.7401, 0.0876], ["As", 0.1169, 0.3509, 0.0473], ["As", 0.3942, 0.1269, 0.0479], ["As", 0.1173, 0.8683, 0.0394], ["As", 0.3781, 0.6124, 0.0483], ["As", 0.636, 0.3757, 0.0452], ["As", 0.8647, 0.113, 0.0374], ["As", 0.6432, 0.8839, 0.048], ["As", 0.8885, 0.6191, 0.0388], ["In", 0.9826, 0.2519, 0.9962], ["In", 0.2868, 0.9771, 0.0108], ["In", 0.006, 0.7332, 0.9857], ["In", 0.2683, 0.4579, 0.0112], ["In", 0.517, 0.2553, 0.9991], ["In", 0.7067, 0.0219, 0.991], ["In", 0.5012, 0.7599, 0.0158], ["In", 0.7695, 0.478, 0.9971], ["O", 0.4019, 0.0235, 0.7215], ["Mg", 0.5227, 0.1465, 0.6216], ["Mg", 0.8605, 0.0265, 0.8981], ["Mg", 0.2422, 0.7403, 0.716], ["Mg", 0.033, 0.6932, 0.6559], ["Mg", 0.6338, 0.4284, 0.908], ["Mg", 0.0565, 0.8877, 0.7626], ["O", 0.1428, 0.6153, 0.694], ["Mg", 0.8361, 0.1233, 0.6008], ["Mg", 0.5589, 0.513, 0.7441], ["Mg", 0.2401, 0.8193, 0.8112], ["O", 0.6047, 0.3108, 0.5379], ["Mg", 0.5846, 0.4335, 0.6584], ["Mg", 0.7343, 0.7974, 0.9421], ["Mg", 0.8762, 0.3438, 0.9157], ["Mg", 0.4183, 0.3821, 0.93], ["Mg", 0.7672, 0.655, 0.6827], ["Mg", 0.0376, 0.7549, 0.5119], ["Mg", 0.1216, 0.9509, 0.6794], ["O", 0.3522, 0.7372, 0.8456], ["O", 0.8718, 0.3601, 0.9721], ["Mg", 0.4666, 0.3337, 0.5125], ["O", 0.0288, 0.3464, 0.6811], ["Mg", 0.2464, 0.3849, 0.5602], ["O", 0.3805, 0.4996, 0.8331], ["Mg", 0.0997, 0.3537, 0.6287], ["Mg", 0.9593, 0.4796, 0.8572], ["Mg", 0.8871, 0.6749, 0.7555], ["O", 0.1087, 0.3129, 0.5401], ["O", 0.6021, 0.8665, 0.7439], ["Mg", 0.7103, 0.0374, 0.8255], ["O", 0.4436, 0.4013, 0.7632], ["Mg", 0.8971, 0.8462, 0.8117], ["O", 0.0854, 0.5142, 0.8127], ["Mg", 0.9514, 0.3538, 0.5588], ["O", 0.1522, 0.1577, 0.4577], ["Mg", 0.7928, 0.1334, 0.6908], ["Mg", 0.5116, 0.4201, 0.815], ["O", 0.9393, 0.063, 0.7021], ["O", 0.821, 0.924, 0.8537], ["Mg", 0.6151, 0.9609, 0.8925], ["O", 0.8613, 0.2061, 0.6472], ["O", 0.7994, 0.2775, 0.4898], ["O", 0.8037, 0.1482, 0.7959], ["O", 0.0101, 0.8505, 0.6527], ["Mg", 0.8791, 0.9258, 0.6732], ["Mg", 0.271, 0.9969, 0.76], ["Mg", 0.5818, 0.6356, 0.9289], ["O", 0.4544, 0.9317, 0.8985], ["O", 0.0123, 0.4576, 0.5978], ["O", 0.6285, 0.7254, 0.6588], ["Mg", 0.6615, 0.7157, 0.6], ["Mg", 0.3201, 0.1541, 0.71], ["Mg", 0.2452, 0.2318, 0.9587], ["O", 0.69, 0.7157, 0.8943], ["Mg", 0.1049, 0.9647, 0.5251], ["Mg", 0.3576, 0.0523, 0.9086], ["O", 0.0126, 0.9657, 0.9059], ["O", 0.8304, 0.7789, 0.7126], ["O", 0.4938, 0.5153, 0.9101], ["O", 0.1767, 0.8386, 0.4992], ["Mg", 0.1021, 0.9971, 0.8544], ["Mg", 0.6229, 0.1437, 0.5362], ["O", 0.1919, 0.5468, 0.9695], ["Mg", 0.1475, 0.2825, 0.72], ["Mg", 0.5086, 0.0055, 0.7656], ["O", 0.5753, 0.7675, 0.9609], ["O", 0.6032, 0.9044, 0.8377], ["Mg", 0.8711, 0.9174, 0.5171], ["Mg", 0.3815, 0.9322, 0.6757], ["O", 0.5202, 0.9734, 0.6439], ["Mg", 0.786, 0.444, 0.7481], ["O", 0.5785, 0.1386, 0.4733], ["Mg", 0.8164, 0.6122, 0.9058], ["Mg", 0.4507, 0.866, 0.8432], ["Mg", 0.9324, 0.1109, 0.7593], ["O", 0.412, 0.4504, 0.4802], ["Mg", 0.3654, 0.3098, 0.636], ["Mg", 0.2204, 0.4596, 0.8401], ["O", 0.1299, 0.6745, 0.6099], ["Mg", 0.2243, 0.7272, 0.8905], ["O", 0.3606, 0.3306, 0.9843], ["Mg", 0.1969, 0.2132, 0.5081], ["Mg", 0.2332, 0.5671, 0.6352], ["O", 0.407, 0.6899, 0.5074], ["O", 0.2096, 0.4217, 0.7463], ["O", 0.9441, 0.642, 0.8714], ["O", 0.2566, 0.6867, 0.7707], ["Mg", 0.3096, 0.3215, 0.7785], ["O", 0.6713, 0.1414, 0.5971], ["O", 0.2645, 0.3389, 0.915], ["Mg", 0.4956, 0.7643, 0.4663], ["O", 0.7691, 0.2858, 0.7205], ["O", 0.3913, 0.8875, 0.4653], ["O", 0.359, 0.8329, 0.9897], ["O", 0.0373, 0.2412, 0.7625], ["Mg", 0.0065, 0.3926, 0.7815], ["Mg", 0.1494, 0.567, 0.7603], ["Mg", 0.0131, 0.5028, 0.6959], ["O", 0.0091, 0.7447, 0.785], ["O", 0.7372, 0.9564, 0.9359], ["O", 0.6272, 0.8652, 0.5839], ["O", 0.9214, 0.1904, 0.5603], ["Mg", 0.739, 0.3972, 0.8353], ["O", 0.5659, 0.3222, 0.9441], ["Mg", 0.1438, 0.1813, 0.8008], ["Mg", 0.0026, 0.7973, 0.9022], ["Mg", 0.0751, 0.1725, 0.5679], ["O", 0.8854, 0.7435, 0.9436], ["O", 0.3549, 0.7021, 0.9241], ["O", 0.5537, 0.6244, 0.5731], ["O", 0.6641, 0.4076, 0.7842], ["O", 0.5815, 0.6368, 0.4523], ["O", 0.7274, 0.9853, 0.6895], ["O", 0.1244, 0.7612, 0.9426], ["O", 0.5961, 0.3434, 0.856], ["Mg", 0.4716, 0.6669, 0.6665], ["O", 0.1217, 0.804, 0.8569], ["O", 0.8832, 0.1941, 0.8947], ["Mg", 0.2253, 0.0985, 0.6332], ["O", 0.9977, 0.8686, 0.551], ["O", 0.5774, 0.1116, 0.971], ["O", 0.0855, 0.1925, 0.9524], ["Mg", 0.2479, 0.7931, 0.6133], ["O", 0.6249, 0.7966, 0.4989], ["O", 0.3359, 0.2665, 0.5317], ["Mg", 0.7143, 0.7938, 0.846], ["Mg", 0.8974, 0.2123, 0.8355], ["O", 0.3978, 0.7821, 0.6993], ["O", 0.3885, 0.9041, 0.7902], ["Mg", 0.8568, 0.5217, 0.6117], ["Mg", 0.0135, 0.1727, 0.6682], ["O", 0.1944, 0.0835, 0.5445], ["Mg", 0.6749, 0.3293, 0.5941], ["Mg", 0.4523, 0.7953, 0.752], ["O", 0.1575, 0.965, 0.8005], ["Mg", 0.5818, 0.6372, 0.5185], ["Mg", 0.848, 0.6364, 0.5353], ["O", 0.4965, 0.0385, 0.5513], ["Mg", 0.4752, 0.9147, 0.591], ["O", 0.0395, 0.1451, 0.8412], ["O", 0.6548, 0.1064, 0.876], ["O", 0.9752, 0.0291, 0.4949], ["Mg", 0.6814, 0.9792, 0.6184], ["O", 0.7766, 0.7467, 0.7956], ["O", 0.1694, 0.1144, 0.6879], ["O", 0.75, 0.0278, 0.5235], ["O", 0.8906, 0.3708, 0.8201], ["O", 0.5799, 0.1286, 0.7927], ["Mg", 0.7726, 0.9043, 0.7411], ["Mg", 0.379, 0.6304, 0.802], ["Mg", 0.6589, 0.712, 0.7606], ["Mg", 0.2896, 0.2344, 0.8727], ["O", 0.7058, 0.5486, 0.9487], ["Mg", 0.6892, 0.2388, 0.7698], ["O", 0.0053, 0.5941, 0.5195], ["O", 0.1772, 0.8836, 0.726], ["O", 0.182, 0.627, 0.4646], ["Mg", 0.049, 0.2215, 0.8932], ["O", 0.4828, 0.5153, 0.691], ["O", 0.8398, 0.9654, 0.6168], ["Mg", 0.3578, 0.4311, 0.7157], ["O", 0.2482, 0.4105, 0.6181], ["O", 0.8056, 0.4163, 0.567], ["Mg", 0.1278, 0.0404, 0.9343], ["Mg", 0.7306, 0.4053, 0.5182], ["O", 0.7307, 0.5684, 0.5053], ["O", 0.8736, 0.7676, 0.4959], ["Mg", 0.3766, 0.5899, 0.8818], ["Mg", 0.6303, 0.9221, 0.5324], ["O", 0.9104, 0.5867, 0.6637], ["O", 0.2565, 0.5423, 0.5499], ["O", 0.7098, 0.5794, 0.7308], ["O", 0.5125, 0.6539, 0.7719], ["Mg", 0.9262, 0.8364, 0.6001], ["Mg", 0.3066, 0.5672, 0.4972], ["Mg", 0.3547, 0.122, 0.558], ["Mg", 0.5817, 0.1823, 0.919], ["O", 0.3621, 0.157, 0.6139], ["Mg", 0.3319, 0.834, 0.518], ["O", 0.2089, 0.5681, 0.8816], ["O", 0.9395, 0.5094, 0.7467], ["O", 0.5294, 0.312, 0.6292], ["Mg", 0.8408, 0.344, 0.6713], ["O", 0.2754, 0.0646, 0.9592], ["Mg", 0.8631, 0.1434, 0.5118], ["O", 0.4361, 0.1811, 0.8879], ["O", 0.2331, 0.3029, 0.8274], ["O", 0.2124, 0.0919, 0.8865], ["O", 0.7353, 0.4347, 0.6425], ["O", 0.2651, 0.1713, 0.7625], ["Mg", 0.549, 0.1899, 0.8449], ["Mg", 0.0995, 0.5675, 0.5676], ["O", 0.3191, 0.2982, 0.6896], ["Mg", 0.4364, 0.8267, 0.9387], ["O", 0.7902, 0.4543, 0.8858], ["O", 0.9079, 0.9512, 0.77], ["Mg", 0.2561, 0.6959, 0.9675], ["Mg", 0.057, 0.6677, 0.8325], ["Mg", 0.3968, 0.6564, 0.5716], ["O", 0.3538, 0.8263, 0.5723], ["O", 0.1017, 0.1939, 0.6204], ["O", 0.8284, 0.6851, 0.5897], ["Mg", 0.1556, 0.4657, 0.9207], ["O", 0.2488, 0.935, 0.6425], ["O", 0.027, 0.3867, 0.898], ["O", 0.3533, 0.6651, 0.6284], ["Mg", 0.607, 0.8753, 0.6849]]}, "definitions": "The barrier for holes is the channel's valence edge less the insulator's, and that for electrons is the insulator's conduction edge less the channel's. By our own rule, the glass's valence edge passes over one filled level for every 20 anions, which in oxides usually puts it 0.2 to 0.7 eV under the highest, and with nitrogen can put it further. Its conduction edge passes over up to as many empty levels that are spread over fewer than ten atoms.", "run_times": ["r²SCAN and HSE06 on the channel's crystal in our DFT code (8 atoms): 52 s on 16 vCPUs (AMD EPYC).", "melt, quench and vibrations of the glass with PET-MAD, 6 runs (132 atoms): 2,167 to 2,276 s each on 4 vCPUs (AMD EPYC).", "r²SCAN relaxation of the glass in our DFT code, 6 runs (132 atoms): 111 to 925 s each on 16 vCPUs (AMD EPYC, Intel Xeon).", "levels of the glass in our DFT code, once with HSE06 and twice with dielectric-dependent PBE0, 6 runs (132 atoms): 323 to 548 s each on 16 vCPUs (AMD EPYC).", "melt and quench of the insulator on the channel with PET-MAD, 10 runs (296 atoms): 781 to 3,601 s each on 16 vCPUs (AMD EPYC, Intel Xeon).", "r²SCAN relaxation of the stack in our DFT code, 10 runs (296 atoms): 312 to 749 s each on 16 vCPUs (AMD EPYC, Intel Xeon)."]}